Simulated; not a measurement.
{"formula": "AgInP2O7", "space_group": "P2_1/c", "property": "effective masses", "method": {"name": "r²SCAN without spin–orbit coupling or phonons, as the bare bands' conductivity masses, averaged over each edge's carriers at 300 K", "program": "The DFT code and BoltzTraP2 26.3.1", "known_error": "We have no test on bands as narrow as its holes', whose masses depend strongly on the functional, and whose real carriers often hop as small polarons, while in our tests the electrons' masses of 12 semiconductors were 8% off HSE06's."}, "notes": ["A carrier's mass is the harmonic mean over directions.", "The distance to the next band is the least at one k-point, among the states within 0.1 eV of the edge.", "A density-of-states mass gives the effective density of states at 300 K, and can lie under the conductivity mass where a band isn't parabolic.", "Spin–orbit coupling on its heavy atoms can change the masses markedly.", "The remaining notes are on the crystal's structure and ground state.", "r²SCAN puts Cu's and Ag's filled d levels too high, so such a compound's gap is typically 0.8 to 1.5 eV too narrow, and can close."], "structure": {"cell": {"a": 7.504, "b": 8.302, "c": 9.859, "beta": 111.93}, "sites": [["Ag", "4e", 0.2021, 0.0293, 0.1895], ["In", "4e", 0.2453, 0.0041, 0.7461], ["P", "4e", 0.1769, 0.7114, 0.9484], ["P", "4e", 0.4216, 0.2476, 0.0376], ["O", "4e", 0.0439, 0.5889, 0.8465], ["O", "4e", 0.1347, 0.6145, 0.3939], ["O", "4e", 0.1941, 0.7032, 0.1065], ["O", "4e", 0.3251, 0.2156, 0.8751], ["O", "4e", 0.309, 0.1334, 0.5877], ["O", "4e", 0.3785, 0.6627, 0.9368], ["O", "4e", 0.471, 0.0936, 0.1305]], "relaxed_in": "r²SCAN", "starting_structure": "a measured one from the Crystallography Open Database"}, "values": {"electron_mass_mₑ": 0.47, "electron_masses_by_direction_mₑ": {"at 10° from [10−1]": 0.45, "along b": 0.47, "at 6° from [101]": 0.49}, "electron_density_of_states_mass_mₑ": 0.46, "effective_density_of_conduction_states_at_300_K_per_cm3": 7.9e+18, "conduction_bottom_at": "Γ", "distance_to_the_next_conduction_band_eV": 1.63, "hole_mass_mₑ": 11, "hole_masses_by_direction_mₑ": {"at 16° from c": 7.5, "along b": 11, "at 16° from the normal to the bc plane": 20}, "hole_density_of_states_mass_mₑ": 9.5, "effective_density_of_valence_states_at_300_K_per_cm3": 7.3e+20, "valence_top_at": "Γ", "distance_to_the_next_valence_band_eV": 0.0}, "ground_state": {"method": "r²SCAN", "program": "dft", "energy_above_hull_meV_per_atom": 0, "magnetic_order": "none"}, "run_times": {"this_property": ["r²SCAN single point with band energies, 5 runs (44 atoms, 20 k-points): from 19 s (bands at 39 k-points) to 1.7 min (bands at 320 k-points) on 16 vCPUs (AMD EPYC), summing to 4.8 min.", "BoltzTraP2, band interpolation and Boltzmann transport (44 atoms, 9 bands, 334 irreducible k-points): 6 s on 4 vCPUs (AMD EPYC).", "Together these used 76 vCPU-minutes."]}}